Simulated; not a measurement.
{"formula": "KNa2TlF6", "space_group": "R3", "property": "Bader charges", "method": {"name": "r²SCAN, with Bader's analysis of the density", "program": "our DFT code", "known_error": "In our tests on over 100 crystals, our DFT code's and VASP's mean charges of an element differed by 0.01 e in the median, and by about 0.3 e at most, in perchlorates, where our DFT code's match a calculation with all the electrons."}, "notes": ["A Bader charge is not an oxidation state: in a salt it's usually smaller, and in an alloy it also counts how the atoms share the space.", "Our own script averages the atoms' charges, and gives any maximum of the density on a bond between two like atoms of a non-metal or metalloid to those atoms.", "The values leave out spin–orbit coupling.", "The remaining notes are on the crystal's structure and ground state.", "The gap of a halide in r²SCAN is typically 25 to 35% too narrow, by our tests."], "values": {"mean_charges_e": {"K": 0.9, "Na": 0.9, "Tl": 1.91, "F": -0.77}, "mean_basin_volumes_Å3": {"K": 19.5, "Na": 8.3, "Tl": 15.8, "F": 17.4}}, "structure": {"cell": {"a": 5.904, "c": 15.696}, "sites": [["K", "3a", 0, 0, 0], ["Na", "3a", 0, 0, 0.2131], ["Na", "3a", 0, 0, 0.7228], ["Tl", "3a", 0, 0, 0.5187], ["F", "9b", 0.0121, 0.3319, 0.123], ["F", "9b", 0.0894, 0.7214, 0.2792]], "relaxed_in": "r²SCAN", "starting_structure": "a calculated one from the Alexandria database"}, "ground_state": {"method": "r²SCAN", "program": "our DFT code", "energy_above_hull_meV_per_atom": 24, "magnetic_order": "none"}, "run_times": {"this_property": ["Our DFT code, r²SCAN single point with Bader charges (10 atoms, 320 k-points): 18 s on 4 vCPUs (Intel Xeon)."]}}